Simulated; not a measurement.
{"formula": "Ag2PtO4", "space_group": "C2/m", "property": "Bader charges", "method": {"name": "r²SCAN, with Bader's analysis of the density", "program": "our DFT code", "known_error": "In our tests on over 100 crystals, our DFT code's and VASP's mean charges of an element differed by 0.01 e in the median, and by about 0.3 e at most, in perchlorates, where our DFT code's match a calculation with all the electrons."}, "notes": ["A Bader charge is not an oxidation state: in a salt it's usually smaller, and in an alloy it also counts how the atoms share the space.", "Our own script averages the atoms' charges, and gives any maximum of the density on a bond between two like atoms of a non-metal or metalloid to those atoms.", "Electrons between the atoms, as in an electride, count as an atom's unless the density has a maximum there.", "The values leave out spin–orbit coupling.", "The remaining notes are on the crystal's structure and ground state.", "Without a U, r²SCAN can turn an insulating oxide or halide with moments into a metal.", "The magnetic orders were compared without spin–orbit coupling, which is strong on Pt, and can change which is lowest.", "r²SCAN can give a metal moments that are too large, or that the real one lacks, and can choose the wrong order."], "caution": "The crystal's structure or ground state is in some doubt; see the notes after the results.", "values": {"mean_charges_e": {"Ag": 0.8, "Pt": 1.83, "O": -0.86}, "mean_basin_volumes_Å3": {"Ag": 16.9, "Pt": 11.8, "O": 11.2}}, "structure": {"cell": {"a": 10.785, "b": 3.082, "c": 6.018, "beta": 115.51}, "sites": [["Ag", "4i", 0.3545, 0, 0.3772], ["Pt", "2a", 0, 0, 0], ["O", "4i", 0.1302, 0, 0.3386], ["O", "4i", 0.3981, 0, 0.0575]], "relaxed_in": "r²SCAN", "starting_structure": "a calculated one from the Alexandria database"}, "ground_state": {"method": "r²SCAN", "program": "our DFT code", "energy_above_hull_meV_per_atom": 96, "magnetic_order": "ferromagnetic", "kind_of_order_is_decided_in_this_method": false}, "notes_on_the_results": {"notes": ["The remaining notes are on the crystal's structure and ground state.", "The magnetic order is undecided, since the lowest states are too close to rank with confidence.", "Spin–orbit coupling takes the ground state's density of states at the Fermi level from 0.19 to 0.25 per eV per atom."]}, "run_times": {"this_property": ["Our DFT code, r²SCAN single point with Bader charges (7 atoms, 1,152 k-points, spin-polarised): 24 s on 16 vCPUs (AMD EPYC)."]}}